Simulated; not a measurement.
{"formula": "Y3NiAl3", "space_group": "C2/m", "property": "relaxed structure and formation energy", "method": {"name": "r²SCAN", "program": "dft", "known_error": "On alloys and other crystals with few anions or none in our tests, it missed measured formation enthalpies by 0.05 eV per atom and volumes by 1.5% on average. Its competing phases and elements may have used any of our builds. Put on one zero, their energies agreed within 0.13 meV per atom in nine of ten, but about one magnetic run in fifty ended in another state."}, "notes": ["A learned potential took the relaxation's first steps, and DFT finished it. No distortion of lower symmetry was looked for, except any that an order of spins or orbitals brings, so the crystal may be unstable against one.", "The hull is built from a list of measured and predicted phases of these elements, in the same method. Most of those were relaxed by a learned potential and then loosely by DFT, which in a few left the potential's cell as it was.", "In our tests the cohesive energies of 22 transition metals missed by 0.4 eV per atom on average, and a compound carries its elements' errors in proportion.", "The states at the Fermi level are averaged over about 0.1 eV.", "A label such as Y1 counts that element's sites, in the structure's order.", "The formation energy is relative to hcp Y (ferromagnetic in r²SCAN, unlike the real metal; the moments lower that metal by about 40 meV per Y atom), ferromagnetic fcc Ni and fcc Al.", "Our list of phases has no other structure of this formula, so none was compared."], "caution": "Some of these results are doubtful; see the notes after them.", "values": {"formation_energy_eV_per_atom": -0.49, "energy_above_hull_meV_per_atom": 46, "cohesive_energy_eV_per_atom": 4.46, "band_gap_eV": 0.0, "states_at_fermi_level_per_eV_per_atom": 0.7, "unenhanced_sommerfeld_coefficient_mJ_per_K2_per_mol_of_atoms": 1.65, "density_g_per_cm3": 4.33, "volume_Å3_per_atom": 22.27, "magnetic_order": "antiferromagnetic", "kind_of_order_is_decided_in_this_method": false, "net_moment_μB_per_formula_unit": 0.0, "dimensions_of_bonding": 3, "is_polar": false, "nearest_neighbours_Å": {"Ni–Al": 2.4, "Al–Al": 2.7, "Y–Ni": 2.9, "Y–Al": 3.05}, "neighbours": {"Y1": "3 Ni (2 at 2.97 and 1 at 3.40 Å), 7 Al at 3.05 to 3.43 Å and 6 Y at 3.52 to 3.85 Å", "Y2": "7 Al at 3.08 to 3.16 Å and 6 Y (2 at 3.69, 2 at 3.77 and 2 at 3.84 Å)", "Y3": "2 Ni at 2.90 Å, 6 Al at 3.09 to 3.24 Å and 7 Y at 3.76 to 3.85 Å", "Ni": "4 Al (2 at 2.40 and 2 at 2.54 Å) and 5 Y (2 at 2.90, 2 at 2.97 and 1 at 3.40 Å)", "Al1": "3 Ni (2 at 2.40 and 1 at 2.54 Å), 2 Al at 2.86 Å and 6 Y at 3.13 to 3.43 Å", "Al2": "2 Al at 2.70 and 2.71 Å (111° apart) and 7 Y (2 at 3.10, 2 at 3.15 and 3 at 3.16 Å)", "Al3": "1 Ni at 2.54 Å, 1 Al at 2.70 Å (Ni–Al–Al 110°) and 7 Y at 3.05 to 3.24 Å"}, "shortest_distances_of_other_pairs_Å": {"Ni–Ni": 3.84}, "lowest_mixture_of_other_formulas": [{"formula": "YNiAl2", "space_group": "Cmcm", "share_of_atoms": 0.519, "formation_energy_eV_per_atom": -0.681, "structure_is_from": "the Materials Project"}, {"formula": "Y3Al2", "space_group": "I4/mcm", "share_of_atoms": 0.325, "formation_energy_eV_per_atom": -0.4, "structure_is_by_analogy": true}, {"formula": "Y8NiAl3", "space_group": "P6_3mc", "share_of_atoms": 0.156, "formation_energy_eV_per_atom": -0.332, "structure_is_by_analogy": true}], "energy_above_that_mixture_meV_per_atom": 46}, "structure": {"cell": {"a": 11.326, "b": 3.839, "c": 15.035, "beta": 107.44}, "sites": [["Y", "4i", 0.0182, 0, 0.3879], ["Y", "4i", 0.1211, 0, 0.9215], ["Y", "4i", 0.2437, 0, 0.2406], ["Ni", "4i", 0.2863, 0, 0.6228], ["Al", "4i", 0.3151, 0, 0.4619], ["Al", "4i", 0.4004, 0, 0.9226], ["Al", "4i", 0.4734, 0, 0.7676]], "relaxed_in": "r²SCAN", "before_relaxation": {"source": "a calculated one from the Alexandria database", "space_group": "C2/m", "cell": {"a": 11.419, "b": 3.745, "c": 15.231, "beta": 106.46}, "sites": [["Y", "4i", 0.0159, 0, 0.3875], ["Y", "4i", 0.1256, 0, 0.922], ["Y", "4i", 0.2413, 0, 0.2412], ["Ni", "4i", 0.2959, 0, 0.6261], ["Al", "4i", 0.3162, 0, 0.4613], ["Al", "4i", 0.4026, 0, 0.9234], ["Al", "4i", 0.4801, 0, 0.7705]]}}, "notes_on_the_results": {"notes": ["The relaxed crystal is itself among the listed phases, one from Alexandria.", "The magnetic order is undecided, since the lowest states are too close to rank with confidence. DFT often gives a metal weak moments that the real one lacks, so this one's may not be real."]}, "run_times": {"relaxation_and_ground_state": ["The learned potential PET-OMat, first guess at the structure, which DFT may not use (14 atoms): 8 s on 4 vCPUs (AMD EPYC).", "r²SCAN single point, 2 runs (14 atoms): 19 s (120 k-points, light settings) and 31 s (36 k-points, spin-polarised) on 4 vCPUs (AMD EPYC).", "r²SCAN single point, 19 runs: from 10 s (14 atoms, 120 k-points, spin-polarised, light settings) to 1.7 min (28 atoms, 60 k-points, spin-polarised, light settings) on 16 vCPUs (AMD EPYC), summing to 15 min.", "r²SCAN relaxation, 2 runs (14 atoms, 144 k-points): 17 s (5 steps) and 48 s (spin-polarised, 6 steps) on 16 vCPUs (AMD EPYC).", "r²SCAN single point with band energies (28 atoms, 196 k-points, bands at 128 k-points, spin-polarised): 2.8 min on 16 vCPUs (AMD EPYC).", "Together these used 5.2 vCPU-hours."]}}